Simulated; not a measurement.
{"formula": "Ca3Co(SeO3)4", "space_group": "I4_1/a", "property": "Bader charges", "method": {"name": "r²SCAN+U (U = 2.3 eV on Co), with Bader's analysis of the density", "program": "our DFT code", "known_error": "In our tests on over 100 crystals, our DFT code's and VASP's mean charges of an element differed by 0.01 e in the median, and by about 0.3 e at most, in perchlorates, where our DFT code's match a calculation with all the electrons."}, "notes": ["A Bader charge is not an oxidation state: in a salt it's usually smaller, and in an alloy it also counts how the atoms share the space.", "Our own script averages the atoms' charges, and gives any maximum of the density on a bond between two like atoms of a non-metal or metalloid to those atoms.", "The remaining notes are on the crystal's structure and ground state.", "In our tests on oxides, the gap in r²SCAN with a U missed measured ones by 0.5 eV on average, and was about as often too wide as too narrow.", "r²SCAN+U can choose the wrong magnetic order, or give one to a crystal that really has none."], "caution": "The crystal's structure or ground state is in some doubt; see the notes after the results.", "values": {"mean_charges_e": {"Ca": 1.67, "Co": 1.38, "Se": 2.03, "O": -1.21}, "mean_basin_volumes_Å3": {"Ca": 12.1, "Co": 12.1, "Se": 18.3, "O": 16.6}}, "structure": {"origin_choice": 2, "cell": {"a": 7.589, "c": 22.575}, "sites": [["Ca", "4a", 0, 0.25, 0.125], ["Ca", "8e", 0, 0.25, 0.3009], ["Co", "4b", 0, 0.25, 0.625], ["Se", "16f", 0.1689, 0.0703, 0.4414], ["O", "16f", 0.0825, 0.446, 0.8752], ["O", "16f", 0.0991, 0.0599, 0.6746], ["O", "16f", 0.1283, 0.3948, 0.0306]], "relaxed_in": "r²SCAN+U (U = 2.3 eV on Co)", "starting_structure": "a calculated one from the Materials Project"}, "ground_state": {"method": "r²SCAN+U", "program": "our DFT code", "energy_above_hull_meV_per_atom": 0, "magnetic_order": "ferromagnetic", "kind_of_order_is_decided_in_this_method": false}, "notes_on_the_results": {"notes": ["The remaining notes are on the crystal's structure and ground state.", "The magnetic order is undecided, since the lowest states are too close to rank with confidence.", "The gap depends on the order: in r²SCAN+U and on the same k-points, another state, with opposed spins and no net moment, has a gap that is 0.06 eV wider."]}, "run_times": {"this_property": ["Our DFT code, r²SCAN+U single point with Bader charges (40 atoms, 75 k-points, spin-polarised): 71 s on 16 vCPUs (AMD EPYC)."]}}